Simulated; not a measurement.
{"conductor": "Al3Sc (L12)", "space_group": "Pm-3m (221)", "shape": "a free-standing wire along [100]", "atoms_in_the_bare_cut's_repeat": "Al3Sc", "nominal_diameter_nm_at_r²SCAN's_lattice": 0.46, "series": ["The wires of Al3Sc (L12) along [100]"], "about": "The ballistic conductance counts the channels that are open along the current, with the atoms at rest. It's the most that this perfect periodic structure could pass, with ideal contacts, and isn't a resistivity: a real line conducts far less once it's longer than a mean free path, and roughness can scatter its surface's states most.", "method": "Plane-wave PAW DFT in VASP, in r²SCAN, PBEsol and RPBE, at 450 eV, with the datasets Al and Sc_sv, about 11 Å of vacuum and no dipole correction. The structure is r²SCAN's, and in PBEsol and RPBE it's scaled evenly to that method's own bulk volume, without being relaxed again. The self-consistent run, which gives the work function, has a Gaussian smearing of 0.06 eV, and k-points that span 60 Å or more. In its fixed potential we took the bands and their slopes at 61 k-points in r²SCAN, on a mesh that is 4 times as fine near the Fermi level. Our own script then continued each level linearly across its cell of that mesh, found the chemical potential at 300 K, and averaged the number of open channels over the electrons' energies. The bulk's values are calculated likewise, along the same direction. The nominal diameter and cross-section are those of a cylinder that holds the conductor's atoms at the bulk's mean volume for an atom. The excess energy is at 0 K, over as much of the bulk crystal as its atoms make. 1 fΩ m² is 10⁻¹⁵ Ω m², and one quantum is 77.5 µS.", "structure_found_by": "Of the round cuts of about this diameter through the crystal, we took the one that breaks the fewest bonds for its girth and keeps near the formula, by a count of bonds and not by DFT. It keeps r²SCAN's bulk lattice along its axis, in the shortest repeat. PBEsol relaxed all its atoms, both as cut and from a shaken start with no symmetry. The shaken one ended no lower, to within 4 meV, so r²SCAN then relaxed the other. Longer repeats and other packings weren't searched, so it needn't be the lowest form, and a real wire might reconstruct or break up. r²SCAN's relaxation has 0.1 eV of smearing, and k-points that span 40 Å or more. With those it also tried a start with parallel moments. The cell is 0.155 eV lower with moments, so it was relaxed again with them, and the other methods start from those. Each method's final run also started from larger moments, whose state is taken, with no further relaxation, if it's over 3 meV lower. r²SCAN was also searched again with its final run's settings, from parallel and mixed moments, and the lowest settled state is taken if it's over 3 meV lower, in that method alone and with no further relaxation. Another magnetic order may be lower still.", "tests": "Our sums gave free electrons' exact conductance within 1% in one, two and three dimensions, but they can miscount at a node or a small gap, usually upwards, unless the mesh there is very fine. Several metals' bulk conductances are within about 1% of those that a second code, our DFT code, gave by another method, and CoSi's and CuAl2's within 3%. A finer mesh moved most tested bulks' by at most about 1%. In six wires, of Cu, Ru, Mo, NiAl, CoSi and NbAs, a cutoff of 600 eV, 5 Å more vacuum or denser k-points in the self-consistent run moved r²SCAN's conductance by at most 1.3%, its excess energy by 0.2% and its work function by 0.09 eV (2%). Two other settings matter more. ", "lab_check": "The conductance hasn't been checked against measurements. The work functions missed our check, on 24 clean faces of ten elements, in films of 1.5 nm or more, against Derry, Kern and Worth's recommended values (as arXiv:1902.07811 quotes them). On average r²SCAN's were 0.28 eV (5.9%) off, PBEsol's 0.20 eV (4.2%) and RPBE's 0.41 eV (8.7%), mostly too low, where our mark was 5%. Their changes between faces were 38 to 43% off, against a mark of 35%, though about 89% had the right sign.", "doubts": ["Some of these results are doubtful; see the notes after them."], "results": {"r²SCAN": {"ballistic_conductance_along": {"[100]": {"in_quanta_of_2e2_over_h": 1.98, "per_area_of_the_cross_section_per_fOhm_m2": 0.917, "the_bulk's_per_fOhm_m2": 0.581, "over_the_bulk's": 1.58, "quanta_with_the_chemical_potential_shifted_by_eV": {"-0.2": 2.01, "-0.1": 2.0, "+0.1": 1.52, "+0.2": 1.04}, "percent_in_the_up_spin": 50, "conductivity_over_the_bulk's_if_all_states_had_one_lifetime": 0.644}}, "density_of_states_at_the_chemical_potential_per_eV_and_atom_of_the_conductor": 0.847, "the_bulk's_density_of_states": 0.291, "work_function_eV": 3.67, "excess_energy_eV_per_atom": 1.683, "excess_energy_per_nominal_surface_J_m2": 1.82, "moments_in_the_atoms'_spheres_muB": {"least": -0.03, "most": 0.3, "sum": 0.4}}, "PBEsol": {"lengths_scaled_by": 0.9967, "ballistic_conductance_along": {"[100]": {"in_quanta_of_2e2_over_h": 3.06, "per_area_of_the_cross_section_per_fOhm_m2": 1.43, "the_bulk's_per_fOhm_m2": 0.584, "over_the_bulk's": 2.45, "quanta_with_the_chemical_potential_shifted_by_eV": {"-0.2": 2.83, "-0.1": 2.42, "+0.1": 1.89, "+0.2": 1.55}, "percent_in_the_up_spin": 53, "conductivity_over_the_bulk's_if_all_states_had_one_lifetime": 1.06}}, "density_of_states_at_the_chemical_potential_per_eV_and_atom_of_the_conductor": 1.38, "the_bulk's_density_of_states": 0.31, "work_function_eV": 3.66, "excess_energy_eV_per_atom": 1.734, "excess_energy_per_nominal_surface_J_m2": 1.89, "moments_in_the_atoms'_spheres_muB": {"least": 0.0, "most": 0.23, "sum": 0.32}}, "RPBE": {"lengths_scaled_by": 1.0122, "ballistic_conductance_along": {"[100]": {"in_quanta_of_2e2_over_h": 2.15, "per_area_of_the_cross_section_per_fOhm_m2": 0.975, "the_bulk's_per_fOhm_m2": 0.574, "over_the_bulk's": 1.7, "quanta_with_the_chemical_potential_shifted_by_eV": {"-0.2": 2.08, "-0.1": 2.02, "+0.1": 2.11, "+0.2": 1.23}, "percent_in_the_up_spin": 49, "conductivity_over_the_bulk's_if_all_states_had_one_lifetime": 0.716}}, "density_of_states_at_the_chemical_potential_per_eV_and_atom_of_the_conductor": 1.22, "the_bulk's_density_of_states": 0.328, "work_function_eV": 3.58, "excess_energy_eV_per_atom": 1.474, "excess_energy_per_nominal_surface_J_m2": 1.56, "moments_in_the_atoms'_spheres_muB": {"least": 0.0, "most": 0.32, "sum": 0.45}}}, "agreement_on_the_conductance_per_area": {"[100]": {"range_across_methods_as_percent_of_their_mean": 46, "it_is": "above the bulk's in every method"}}, "inside_the_wire": {"about": "In r²SCAN. The shares of the conductance along [100] weigh each state by its projections on the atoms' spheres, which favour d orbitals.", "a_bond_joins_atoms_of_the_ideal_cut_within_A": 3.47, "percent_of_the_bulk's_bonds_lost": 58, "mean_change_in_a_bond's_length_percent": -4.5, "widest_distance_across_between_nuclei_A": 2.7, "percent_of_atoms_that_lost_a_bond": 100, "percent_of_the_conductance_on_those": 100}, "structure_in_r²SCAN": {"repeat_A": [[4.0866, 0.0, 0.0]], "currents'_directions": {"[100]": [1.0, 0.0, 0.0]}, "atoms_A": [["Sc", 0.0, 2.492, 5.035], ["Al", 2.043, 2.574, 6.992], ["Al", 2.043, 4.448, 5.116], ["Al", 0.0, 4.386, 6.932]], "their_moments_muB": [0.29, -0.03, -0.03, 0.15]}, "notes_on_the_results": {"doubts": ["It has moments in r²SCAN, unlike the bulk in these runs. r²SCAN tends to overestimate a metal's moments, so they may be too large or spurious."]}, "run_times": ["r²SCAN relaxation of a bulk crystal, in VASP (4 atoms): 21 s on 16 vCPUs (AMD EPYC).", "r²SCAN bands of a bulk crystal, in VASP (4 atoms): 249 s on 32 vCPUs (Intel Xeon).", "PBEsol relaxation of a bulk crystal, in VASP, 2 runs (4 atoms): 11 to 19 s each on 16 vCPUs (AMD EPYC).", "PBEsol bands of a bulk crystal, in VASP (4 atoms): 132 s on 32 vCPUs (AMD EPYC).", "RPBE relaxation of a bulk crystal, in VASP, 2 runs (4 atoms): 11 to 17 s each on 16 vCPUs (AMD EPYC).", "RPBE bands of a bulk crystal, in VASP (4 atoms): 50 s on 32 vCPUs (AMD EPYC).", "PBEsol relaxation of a wire, in VASP, 2 runs (4 atoms): 16 to 24 s each on 16 vCPUs (AMD EPYC).", "r²SCAN relaxation of a wire, in VASP, 2 runs (4 atoms): 43 to 84 s each on 16 vCPUs (AMD EPYC, Intel Xeon).", "r²SCAN single point of a wire, in VASP, 3 runs (4 atoms): 54 to 160 s each on 16 vCPUs (AMD EPYC).", "r²SCAN bands of a wire, in VASP (4 atoms): 621 s on 16 vCPUs (Intel Xeon).", "r²SCAN single point of a bulk crystal, in VASP (4 atoms): 74 s on 16 vCPUs (AMD EPYC).", "PBEsol bands of a wire, in VASP (4 atoms): 234 s on 16 vCPUs (Intel Xeon).", "PBEsol single point of a wire, in VASP (4 atoms): 25 s on 16 vCPUs (Intel Xeon).", "PBEsol single point of a bulk crystal, in VASP (4 atoms): 25 s on 16 vCPUs (AMD EPYC).", "RPBE bands of a wire, in VASP (4 atoms): 203 s on 16 vCPUs (AMD EPYC).", "RPBE single point of a wire, in VASP (4 atoms): 33 s on 16 vCPUs (AMD EPYC).", "RPBE single point of a bulk crystal, in VASP (4 atoms): 29 s on 16 vCPUs (Intel Xeon)."]}